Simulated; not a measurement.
{"formula": "Cs2Sc2HfTe6", "space_group": "C2/m", "property": "orbital make-up of the electronic states", "method": {"name": "r²SCAN+rVV10, with Löwdin's projections of the states", "program": "our DFT code", "known_error": "In our tests on 61 crystals, our DFT code and VASP agreed within 0.05 eV on a centre and 1 point on a share nine times in ten, but another choice of orbitals often changes a share by 10 to 60% of itself, and typically moves a centre by 0.1 eV, or by 0.3 for an early metal's d and 0.7 for a metal's p."}, "notes": ["Our DFT code projects the states on free atoms' orbitals, made orthogonal by Löwdin's method, and our own script averages over energy, so counts and shares are approximate.", "A shell's centre is the mean energy of the middle 80% of its filled states, over all its element's atoms, and its marks are the means around their 10% and 90% points. Its count includes its share of the bonds, so a formally empty shell has one too.", "Energies are from the valence-band top, and states are counted down to −17 eV. A shell may have gaps between its marks, so its centre is a mean and needn't be a level. Weight in a distant band can pull a mark far out, and the centre too.", "The shares of the highest filled and the lowest empty state are means over any states that are degenerate with them. Those within 0.3 eV can differ, since a flatter band nearby can outweigh that state.", "The rest of the states lies in shells that aren't named, such as most elements' outer s, or in no orbital, as between the atoms. Most metals' empty p shells aren't projected on, so their neighbours' counts and shares take in part of that weight.", "The empty d shell of Cs isn't projected on, so the other atoms' shares take in part of that weight.", "The d shell of Sc is wide enough to take in part of the neighbours' states, so its weight in the filled states can be too high.", "These states are calculated without spin–orbit coupling, which would split Cs 5p, Hf 5d and Te 5p.", "The remaining notes are on the crystal's structure and ground state.", "Without spin–orbit coupling, a narrow gap in r²SCAN+rVV10 of a compound of Sb, Te, Hg or Tl can be too wide as well as too narrow.", "With spin–orbit coupling a gap in r²SCAN+rVV10 is usually too narrow, so it needn't be nearer the real one than the gap without."], "values": {"filled_shells": {"Cs 5p": {"electrons_per_atom": 6.0, "centre_eV": -9.34, "lower_mark_eV": -9.8, "upper_mark_eV": -9.1}, "Sc 3d": {"electrons_per_atom": 1.7, "centre_eV": null, "lower_mark_eV": null, "upper_mark_eV": -1.3}, "Hf 5d": {"electrons_per_atom": 2.7, "centre_eV": null, "lower_mark_eV": null, "upper_mark_eV": -1.8}, "Te 5s": {"electrons_per_atom": 1.8, "centre_eV": -10.85, "lower_mark_eV": -11.4, "upper_mark_eV": -9.2}, "Te 5p": {"electrons_per_atom": 4.7, "centre_eV": -2.33, "lower_mark_eV": -3.8, "upper_mark_eV": -1.1}}, "shares_within_0.3_eV_of_the_valence_band_top_percent": {"Te 5p": 92, "Sc 3d": 4, "Hf 5d": 2, "the rest": 2}, "shares_within_0.3_eV_of_the_conduction_band_bottom_percent": {"Sc 3d": 49, "Hf 5d": 31, "Te 5p": 9, "Te 5s": 1, "the rest": 10}, "shares_of_the_highest_filled_state_percent": {"Te 5p": 98, "the rest": 1}, "shares_of_the_lowest_empty_state_percent": {"Sc 3d": 46, "Hf 5d": 32, "Te 5p": 9, "Te 5s": 1, "the rest": 12}}, "structure": {"cell": {"a": 7.231, "b": 12.545, "c": 9.372, "beta": 105.26}, "sites": [["Cs", "4g", 0, 0.1675, 0], ["Sc", "4h", 0, 0.3319, 0.5], ["Hf", "2c", 0, 0, 0.5], ["Te", "4i", 0.2703, 0, 0.3182], ["Te", "8j", 0.2288, 0.1629, 0.6832]], "relaxed_in": "r²SCAN+rVV10", "starting_structure": "a calculated one from the Alexandria database"}, "ground_state": {"method": "r²SCAN+rVV10", "program": "our DFT code", "energy_above_hull_meV_per_atom": 0, "magnetic_order": "none"}, "notes_on_the_results": {"notes": ["Part of Sc 3d lies far down, among the s bands, which pull its lower mark down to −6.9 eV, and can pull its centre too, which comes out at −2.28 eV, so neither is given as a value.", "Part of Hf 5d lies far down, among the s bands, which pull its lower mark down to −8.6 eV, and can pull its centre too, which comes out at −3.06 eV, so neither is given as a value.", "The highest energy at which Cs 5p holds most of the states is −9.07 eV, and the next band begins 4.60 eV above that."]}, "run_times": {"this_property": ["Our DFT code, r²SCAN+rVV10 single point with density of states (11 atoms, 100 k-points, 486-point k-mesh for the density of states): 67 s on 16 vCPUs (Intel Xeon)."]}}